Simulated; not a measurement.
{"material": "amorphous SiO₂/largely crystalline HfO₂ with an oxide layer of Th, at 10.9×10¹⁴ cations/cm²", "family": "thinner and thicker dipole layers between amorphous silica and largely crystalline hafnia", "design": {"dopant": "Th", "codopant": null, "share": 50, "cations": 12}, "added_cations_1e14_per_cm2": {"Th": 10.88}, "method": "Learned potentials made this structure. NEP89 quenched the two films, and PET-MAD relaxed them, and then, with every mass set to 25 u, melted the middle of the stack at 5000 K, held it at 3200 K for 4.5 ps, cooled it to 1400 K in 9 ps and then to 100 K, and relaxed it. r²SCAN at 500 eV (PAW, Γ point, dipole correction) then relaxed it for up to 12 steps, towards 0.12 eV/Å. Atoms tagged 0 stayed where the potentials put them, and those tagged 2 moved as one body. The undoped stacks' and crystalline oxides' values were calculated beforehand in the DFT code, with the same PAW files. A threshold shift is the vacuum step of a blank, which is the same stack with a layer of HfO₂, less this stack's. The blank's layer has as many cations as this one. What HSE06 adds to the blank is taken from a blank with eight. No cell was tested for whether bonds still join the silica to the hafnia.", "check_against_measurements": "At this dose the method failed its check. With La, Al and Y, mean shifts from the blank were 0.37 V off, where predicting no shift gives 0.29, though the three came out in the measured order. From the stack with no layer, which wasn't the check's zero, they were 0.20 V off. The measured values were interpolated or scaled from other doses, and the other elements and quantities are unchecked at this one. No measured shift was compared for Th.", "limits": "There is no silicon channel, gate metal or fixed charge, and the layer was put at the interface by hand. The potentials have no explicit long-range electrostatics. PET-MAD's energies favour large dipoles more than r²SCAN's do, so it probably exaggerates differences between layers. The slab's free faces can set its gap. The melt's height is fixed by an assumed volume for each oxide, which the added thickness mostly repeats.", "note": "This is one small glass. Its step scatters from glass to glass by 0.6 to 1.2 V, depending on the layer, so only the mean of many is a prediction. A state's shares are as the DFT code divides it among the atoms, and another division would give other shares.", "zero_of_the_shifts": "The blank only adds HfO₂ to HfO₂, which should shift nothing, yet its vacuum step lies 0.41 ± 0.05 V from that of the stack with no layer, for an unknown cause. So the zero of these shifts is unsure by about that much, and those from the blank were mostly more negative than the measured ones.", "threshold_shift_of_all_cells_V": {"mean": -0.515, "standard_error": 0.069, "cells": 127, "mean_from_the_stack_with_no_layer": -0.105}, "r2SCAN": {"vacuum_step_hafnia_less_silica_eV": -0.787, "slab_gap_eV": 4.298, "highest_filled_state_shares": {"O": 0.95, "Si": 0.0, "Hf": 0.04, "Th": 0.01}, "lowest_empty_state_shares": {"O": 0.45, "Si": 0.04, "Hf": 0.01, "Th": 0.5}, "threshold_shift_V": 0.043, "largest_force_left_eV_per_angstrom": 0.108, "dopants": {"Th": {"effective_coordination_number": 5.71, "oxygen_bond_angstrom": 2.34, "share_of_its_oxygens_on_Si": 0.38, "share_of_its_oxygens_on_Hf": 0.45}}, "Si_O_Si_bridges": 40, "oxygens_on_one_Si": 16, "O_O_bonds": 0}, "structure_from_the_learned_potentials": {"cell_angstrom": [10.5, 10.5, 31.0], "elements": "O O O Si O Si O Si O O O Si Si O Si O Si O O Si O O O Si Si O O O Si Si O Si O Si O Si O Si O Si O O Si O Si O O O O Si O O O O O O O O O O Si O Si O Si O O O O O Si O Hf Hf O Hf O O O O O O Hf O Hf Hf O Hf O Hf O O O O O Hf Hf Hf O O Hf O Hf O O O O Hf Hf O O O Hf O O O Hf O O Hf O O O Hf O O O O O O Hf O Hf O O O Hf O O Hf O O Hf O Th O O O O O O O O Th O O Th O Th Th Th O Th O O O O O O Th O O O O Th O O Th Th Th", "tags": "111010011010001111101001000000111001010101100100101101010011110010001110222112122122121111221112111212121121212122121122212221212111212212121221111111111111111111111111111111111111", "positions_angstrom": [[2.318, 5.546, 9.64], [2.922, 1.613, 11.585], [1.606, 8.806, 10.112], [3.048, 6.274, 8.339], [8.174, 6.56, 11.437], [3.704, 4.766, 5.874], [3.866, 1.414, 7.384], [2.925, 1.545, 9.985], [1.568, 9.728, 12.793], [5.513, 8.206, 5.259], [8.658, 1.145, 16.518], [8.765, 9.824, 6.192], [5.03, 0.634, 8.201], [2.208, 0.648, 5.435], [1.271, 8.529, 11.711], [5.868, 7.905, 12.042], [5.688, 7.443, 8.866], [9.734, 5.975, 13.461], [8.443, 1.504, 9.739], [8.962, 6.721, 6.383], [2.252, 7.306, 12.133], [8.94, 5.704, 7.662], [10.147, 10.12, 5.347], [9.084, 7.206, 12.643], [7.987, 1.631, 8.178], [7.657, 6.452, 5.412], [0.04, 3.918, 8.82], [5.44, 9.821, 7.309], [5.764, 9.775, 5.702], [8.961, 4.293, 8.459], [4.262, 0.647, 9.618], [6.34, 9.228, 11.237], [1.568, 0.807, 9.498], [3.611, 1.467, 5.784], [2.461, 5.691, 5.271], [5.967, 3.793, 13.269], [8.666, 0.412, 7.381], [9.008, 0.273, 10.658], [1.766, 6.825, 7.517], [0.926, 9.897, 9.09], [6.324, 6.992, 7.456], [8.027, 4.492, 9.779], [5.45, 0.786, 13.315], [6.371, 1.542, 8.251], [6.106, 6.777, 5.851], [7.87, 9.748, 11.22], [8.414, 3.063, 7.529], [5.112, 5.533, 5.448], [9.894, 9.912, 9.595], [1.471, 6.856, 5.908], [6.07, 8.814, 9.649], [4.685, 4.735, 13.783], [4.819, 0.511, 5.107], [10.234, 8.069, 11.886], [8.879, 8.308, 6.788], [5.522, 10.431, 11.929], [3.632, 4.993, 7.494], [3.628, 3.132, 5.461], [5.372, 2.355, 12.868], [0.962, 3.794, 11.258], [0.503, 7.807, 16.617], [3.939, 8.777, 16.812], [1.202, 9.896, 5.854], [1.726, 8.403, 5.374], [7.21, 5.477, 10.762], [1.096, 9.805, 7.458], [4.09, 7.516, 8.537], [7.354, 10.024, 5.375], [6.368, 4.677, 11.916], [2.652, 3.036, 9.369], [1.442, 4.094, 9.751], [10.402, 6.494, 5.641], [4.148, 9.348, 25.459], [9.405, 9.343, 25.471], [5.295, 0.595, 25.893], [2.946, 9.259, 21.675], [1.936, 4.138, 22.042], [0.369, 2.343, 24.074], [1.715, 7.502, 22.191], [5.621, 5.847, 24.074], [5.291, 4.098, 25.888], [9.671, 5.641, 19.933], [4.144, 5.845, 25.458], [8.151, 2.343, 23.888], [5.653, 7.603, 20.44], [1.486, 0.595, 24.356], [6.922, 7.585, 22.221], [0.23, 7.604, 20.034], [4.354, 0.224, 21.869], [8.39, 5.955, 21.781], [0.372, 9.345, 24.076], [8.146, 5.847, 23.887], [1.719, 0.565, 22.213], [7.036, 5.965, 20.247], [10.413, 0.378, 18.363], [1.481, 7.594, 24.352], [6.095, 4.045, 20.201], [3.373, 1.859, 21.781], [6.098, 0.826, 17.855], [2.855, 0.6, 25.832], [0.642, 0.776, 20.208], [0.048, 7.59, 25.886], [2.985, 5.982, 21.704], [5.291, 7.596, 25.89], [4.474, 3.19, 20.853], [7.284, 0.685, 22.308], [8.109, 0.596, 25.85], [3.482, 4.152, 15.529], [4.146, 2.345, 25.461], [3.932, 8.725, 19.669], [2.894, 5.842, 23.869], [9.129, 8.06, 18.846], [1.482, 4.093, 24.354], [2.9, 9.356, 23.871], [6.953, 4.125, 22.164], [5.626, 9.348, 24.079], [8.348, 2.42, 21.817], [5.897, 7.349, 18.221], [2.851, 4.096, 25.827], [9.403, 2.341, 25.471], [0.366, 5.842, 24.071], [4.203, 5.822, 16.4], [8.106, 7.596, 25.844], [6.736, 4.096, 24.37], [0.048, 4.092, 25.889], [10.273, 2.206, 21.313], [2.898, 2.343, 23.87], [4.4, 5.847, 20.116], [2.852, 7.597, 25.822], [0.176, 9.228, 15.916], [8.045, 9.382, 21.771], [2.715, 1.158, 19.887], [9.4, 5.841, 25.47], [6.806, 9.259, 20.167], [8.105, 4.094, 25.844], [8.155, 9.353, 23.888], [0.441, 4.124, 20.614], [0.052, 0.592, 25.891], [9.258, 10.403, 20.598], [6.74, 0.596, 24.373], [1.315, 9.285, 20.364], [5.625, 2.345, 24.08], [6.736, 7.596, 24.371], [9.439, 7.713, 21.641], [4.02, 0.19, 18.22], [4.711, 2.789, 16.131], [0.277, 1.284, 14.706], [9.743, 0.852, 11.978], [7.102, 3.643, 14.373], [7.663, 9.088, 16.369], [2.446, 0.629, 16.719], [9.491, 4.306, 22.06], [8.317, 8.201, 13.679], [0.172, 5.074, 15.172], [1.639, 7.127, 15.636], [5.978, 6.2, 9.916], [8.164, 10.145, 18.352], [9.309, 3.875, 16.581], [1.132, 2.073, 12.684], [0.44, 2.012, 16.939], [5.934, 7.724, 15.791], [6.805, 0.592, 14.229], [2.58, 9.467, 14.906], [7.473, 2.601, 20.068], [4.248, 7.634, 21.954], [0.711, 2.827, 19.115], [1.932, 3.834, 14.115], [1.711, 5.989, 20.057], [4.153, 0.316, 14.176], [8.068, 6.025, 18.012], [6.546, 4.226, 18.202], [1.216, 7.832, 18.091], [1.818, 4.154, 16.673], [4.172, 7.774, 14.202], [6.943, 2.776, 16.459], [7.131, 6.032, 16.02], [9.828, 6.698, 16.596], [4.207, 6.56, 12.403], [8.859, 10.221, 14.599], [3.372, 6.839, 18.14]]}, "structure_after_r2SCAN": {"cell_angstrom": [10.5, 10.5, 31.0], "elements": "O O O Si O Si O Si O O O Si Si O Si O Si O O Si O O O Si Si O O O Si Si O Si O Si O Si O Si O Si O O Si O Si O O O O Si O O O O O O O O O O Si O Si O Si O O O O O Si O Hf Hf O Hf O O O O O O Hf O Hf Hf O Hf O Hf O O O O O Hf Hf Hf O O Hf O Hf O O O O Hf Hf O O O Hf O O O Hf O O Hf O O O Hf O O O O O O Hf O Hf O O O Hf O O Hf O O Hf O Th O O O O O O O O Th O O Th O Th Th Th O Th O O O O O O Th O O O O Th O O Th Th Th", "tags": "111010011010001111101001000000111001010101100100101101010011110010001110222112122122121111221112111212121121212122121122212221212111212212121221111111111111111111111111111111111111", "positions_angstrom": [[2.336, 5.534, 9.639], [3.075, 1.732, 11.522], [1.656, 8.758, 10.006], [3.048, 6.274, 8.339], [8.277, 6.552, 11.263], [3.704, 4.766, 5.874], [3.866, 1.414, 7.384], [2.964, 1.571, 9.944], [1.626, 9.782, 12.612], [5.513, 8.206, 5.259], [8.793, 1.023, 16.314], [8.765, 9.824, 6.192], [5.03, 0.634, 8.201], [2.208, 0.648, 5.435], [1.353, 8.515, 11.61], [5.998, 7.794, 11.998], [5.684, 7.42, 8.858], [9.848, 5.857, 13.254], [8.44, 1.484, 9.738], [8.962, 6.721, 6.383], [2.359, 7.342, 12.079], [8.94, 5.704, 7.662], [10.147, 10.12, 5.347], [9.183, 7.118, 12.516], [7.987, 1.631, 8.178], [7.657, 6.452, 5.412], [0.04, 3.918, 8.82], [5.44, 9.821, 7.309], [5.764, 9.775, 5.702], [8.961, 4.293, 8.459], [4.247, 0.6, 9.59], [6.395, 9.135, 11.204], [1.57, 0.8, 9.592], [3.611, 1.467, 5.784], [2.461, 5.691, 5.271], [6.047, 3.706, 13.147], [8.666, 0.412, 7.381], [9.008, 0.245, 10.639], [1.766, 6.825, 7.517], [0.948, 9.902, 9.083], [6.324, 6.992, 7.456], [7.998, 4.432, 9.744], [5.501, 0.733, 13.184], [6.371, 1.542, 8.251], [6.106, 6.777, 5.851], [7.91, 9.684, 11.193], [8.414, 3.063, 7.529], [5.112, 5.533, 5.448], [9.922, 9.905, 9.59], [1.471, 6.856, 5.908], [6.107, 8.778, 9.615], [4.737, 4.591, 13.664], [4.819, 0.511, 5.107], [10.323, 8.048, 11.817], [8.879, 8.308, 6.788], [5.522, 10.32, 11.836], [3.632, 4.993, 7.494], [3.628, 3.132, 5.461], [5.516, 2.277, 12.646], [0.998, 3.752, 11.233], [0.622, 7.685, 16.379], [4.097, 8.677, 16.588], [1.202, 9.896, 5.854], [1.726, 8.403, 5.374], [7.245, 5.475, 10.702], [1.096, 9.805, 7.458], [4.09, 7.516, 8.537], [7.354, 10.024, 5.375], [6.434, 4.692, 11.872], [2.636, 3.026, 9.268], [1.447, 4.077, 9.734], [10.402, 6.494, 5.641], [4.33, 9.166, 25.207], [9.587, 9.161, 25.219], [5.477, 0.413, 25.641], [3.126, 9.086, 21.4], [2.112, 3.957, 21.792], [0.55, 2.161, 23.823], [1.886, 7.333, 21.954], [5.802, 5.665, 23.822], [5.473, 3.915, 25.636], [9.822, 5.456, 19.701], [4.326, 5.662, 25.206], [8.333, 2.161, 23.636], [5.82, 7.432, 20.168], [1.668, 0.413, 24.105], [7.078, 7.393, 21.972], [0.371, 7.436, 19.815], [4.518, 0.06, 21.638], [8.547, 5.767, 21.531], [0.553, 9.162, 23.824], [8.328, 5.664, 23.636], [1.88, 0.391, 21.968], [7.185, 5.779, 20.003], [10.53, 0.251, 18.155], [1.663, 7.411, 24.101], [6.241, 3.864, 19.95], [3.53, 1.681, 21.53], [6.291, 0.669, 17.626], [3.037, 0.417, 25.58], [0.79, 0.588, 19.989], [0.23, 7.407, 25.634], [3.146, 5.816, 21.454], [5.472, 7.413, 25.638], [4.627, 2.962, 20.529], [7.442, 0.504, 22.061], [8.291, 0.413, 25.598], [3.592, 4.003, 15.42], [4.327, 2.162, 25.209], [4.076, 8.559, 19.421], [3.076, 5.659, 23.618], [9.265, 7.878, 18.633], [1.664, 3.911, 24.102], [3.082, 9.174, 23.619], [7.1, 3.935, 21.913], [5.808, 9.166, 23.828], [8.488, 2.239, 21.564], [6.09, 7.216, 17.987], [3.033, 3.914, 25.575], [9.585, 2.158, 25.219], [0.548, 5.66, 23.819], [4.358, 5.695, 16.198], [8.287, 7.413, 25.592], [6.918, 3.913, 24.118], [0.23, 3.91, 25.637], [10.407, 2.028, 21.068], [3.08, 2.16, 23.618], [4.544, 5.661, 19.854], [3.034, 7.415, 25.57], [0.29, 9.094, 15.663], [8.198, 9.193, 21.536], [2.867, 0.941, 19.66], [9.582, 5.659, 25.218], [6.955, 9.097, 19.939], [8.287, 3.912, 25.592], [8.337, 9.17, 23.636], [0.596, 3.948, 20.392], [0.234, 0.41, 25.639], [9.438, 10.186, 20.397], [6.922, 0.414, 24.122], [1.464, 9.1, 20.132], [5.807, 2.163, 23.828], [6.917, 7.414, 24.119], [9.594, 7.52, 21.418], [4.169, 0.081, 17.969], [4.751, 2.614, 16.082], [0.345, 1.188, 14.547], [9.702, 0.804, 11.984], [7.19, 3.513, 14.225], [7.804, 8.993, 16.14], [2.523, 0.459, 16.514], [9.653, 4.123, 21.841], [8.381, 8.068, 13.559], [0.298, 4.958, 14.993], [1.764, 7.007, 15.403], [5.968, 6.162, 9.887], [8.308, 9.954, 18.139], [9.46, 3.765, 16.441], [1.208, 1.924, 12.576], [0.578, 1.893, 16.757], [6.09, 7.586, 15.59], [6.838, 0.508, 14.109], [2.708, 9.335, 14.72], [7.637, 2.424, 19.807], [4.415, 7.456, 21.694], [0.927, 2.66, 18.916], [2.009, 3.61, 14.063], [1.861, 5.846, 19.824], [4.174, 0.336, 14.023], [8.229, 5.835, 17.782], [6.68, 4.054, 17.973], [1.339, 7.692, 17.847], [1.974, 4.188, 16.594], [4.286, 7.688, 14.031], [7.038, 2.564, 16.28], [7.304, 5.899, 15.806], [9.947, 6.585, 16.357], [4.289, 6.446, 12.266], [8.962, 10.131, 14.383], [3.463, 6.661, 17.914]]}, "run_times": ["melt and quench of 2 cells with the learned potential PET-MAD, 64 runs (180 atoms): 2,198 to 5,347 s each on 4 vCPUs (AMD EPYC, Intel Xeon).", "r²SCAN relaxation, 127 runs (180 atoms): 214 to 1,680 s each on 16 vCPUs (AMD EPYC, Intel Xeon).", "HSE06 single point, 4 runs (180 atoms): 546 to 1,137 s each on 16 vCPUs (AMD EPYC, Intel Xeon)."]}